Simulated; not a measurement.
{"formula": "MgMn4O8", "space_group": "Pc", "property": "orbital make-up of the electronic states", "method": {"name": "r²SCAN+U (U = 1.7 eV on Mn), with Löwdin's projections of the states", "program": "our DFT code", "known_error": "In our tests on eleven compounds of Cr to Ni, VASP's U, which acts on other orbitals than our DFT code's, gave the d states 1 to 9 points more of the valence edge, in one made the lowest empty state another band's, and moved the d states' centre up by up to 0.4 eV and the anion's p down by up to 0.6 in the five where those were compared, while another choice of orbitals often changes a share by 10 to 60% of itself."}, "notes": ["Our DFT code projects the states on free atoms' orbitals, made orthogonal by Löwdin's method, and our own script averages over energy, so counts and shares are approximate.", "A shell's centre is the mean energy of the middle 80% of its filled states, over all its element's atoms, and its marks are the means around their 10% and 90% points. Its count includes its share of the bonds, so a formally empty shell has one too.", "What a shell has below the lowest energy that is counted, as in the 2s bands of N, O and F, is left out, so its count can be short.", "Energies are from the valence-band top, and states are counted down to −12 eV. A shell may have gaps between its marks, so its centre is a mean and needn't be a level. Weight in a distant band can pull a mark far out, and the centre too.", "The U lowers the filled states of the shell that it acts on and raises the empty ones, so these figures depend on its size.", "The shares of the highest filled and the lowest empty state are means over any states that are degenerate with them. Those within 0.3 eV can differ, since a flatter band nearby can outweigh that state.", "The rest of the states lies in shells that aren't named, such as most elements' outer s, or in no orbital, as between the atoms. Most metals' empty p shells aren't projected on, so their neighbours' counts and shares take in part of that weight.", "The remaining notes are on the crystal's structure and ground state.", "In our tests on oxides, the gap in r²SCAN with a U missed measured ones by 0.5 eV on average, and was about as often too wide as too narrow.", "r²SCAN+U can choose the wrong magnetic order, or give one to a crystal that really has none."], "caution": "The crystal's structure or ground state is in some doubt; see the notes after the results.", "values": {"filled_shells": {"Mn 3d": {"electrons_per_atom": 4.9, "centre_eV": -4.6, "lower_mark_eV": -6.8, "upper_mark_eV": -2.0}, "O 2p": {"electrons_per_atom": 5.0, "centre_eV": -4.13, "lower_mark_eV": -6.4, "upper_mark_eV": -2.1}}, "shares_within_0.3_eV_of_the_valence_band_top_percent": {"O 2p": 56, "Mn 3d": 41, "the rest": 3}, "shares_within_0.3_eV_of_the_conduction_band_bottom_percent": {"Mn 3d": 63, "O 2p": 30, "the rest": 7}, "shares_of_the_highest_filled_state_percent": {"O 2p": 59, "Mn 3d": 39, "the rest": 2}, "shares_of_the_lowest_empty_state_percent": {"Mn 3d": 60, "O 2p": 29, "the rest": 11}, "other_spins_edge_below_the_valence_band_top_eV": 0.17, "other_spins_edge_above_the_conduction_band_bottom_eV": 0.13, "top_and_bottom_have_opposite_spins": true}, "structure": {"cell": {"a": 5.952, "b": 5.969, "c": 9.996, "beta": 126.25}, "sites": [["Mg", "2a", 0, 0.2465, 0], ["Mn", "2a", 0.1433, 0.244, 0.3782], ["Mn", "2a", 0.6355, 0.0067, 0.1176], ["Mn", "2a", 0.6363, 0.2344, 0.3779], ["Mn", "2a", 0.6335, 0.4865, 0.6274], ["O", "2a", 0.4109, 0.4445, 0.39], ["O", "2a", 0.4128, 0.2291, 0.1361], ["O", "2a", 0.4198, 0.23, 0.6122], ["O", "2a", 0.4334, 0.0071, 0.3902], ["O", "2a", 0.8483, 0.4769, 0.3656], ["O", "2a", 0.8538, 0.2083, 0.6079], ["O", "2a", 0.8646, 0.2581, 0.1386], ["O", "2a", 0.8724, 0.0269, 0.3602]], "relaxed_in": "r²SCAN+U (U = 1.7 eV on Mn)", "starting_structure": "a calculated one from the Alexandria database"}, "ground_state": {"method": "r²SCAN+U", "program": "our DFT code", "energy_above_hull_meV_per_atom": 61, "magnetic_order": "ferrimagnetic", "kind_of_order_is_decided_in_this_method": false}, "notes_on_the_results": {"notes": ["The remaining notes are on the crystal's structure and ground state.", "Another structure of this formula, one from the Materials Project in space group R-3m, lies 10 meV per atom below the crystal.", "The magnetic order is undecided, since the lowest states are too close to rank with confidence.", "The gap depends on the order: in r²SCAN+U and on the same k-points, another state, with opposed spins and no net moment, has a gap that is 0.39 eV wider.", "In its magnetic order, a distortion shifts atoms by up to 0.01 Å, which is averaged out in the structure that is given.", "The electrons with a U may settle in several states, and this is the lowest that a search found in this cell."]}, "run_times": {"this_property": ["Our DFT code, r²SCAN+U single point with density of states (26 atoms, 100 k-points, 700-point k-mesh for the density of states, spin-polarised): 6.9 min on 16 vCPUs (AMD EPYC)."]}}